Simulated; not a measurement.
{"formula": "In4GeS3", "space_group": "Pmmn", "property": "Bader charges", "method": {"name": "r²SCAN+rVV10, with Bader's analysis of the density", "program": "our DFT code", "known_error": "In our tests on over 100 crystals, our DFT code's and VASP's mean charges of an element differed by 0.01 e in the median, and by about 0.3 e at most, in perchlorates, where our DFT code's match a calculation with all the electrons."}, "notes": ["Sites are numbered by element in the order of the structure's list, and are given only where an element's atoms differ by 0.05 e or more.", "A Bader charge is not an oxidation state: in a salt it's usually smaller, and in an alloy it also counts how the atoms share the space.", "Our own script averages the atoms' charges, and gives any maximum of the density on a bond between two like atoms of a non-metal or metalloid to those atoms.", "Electrons between the atoms, as in an electride, count as an atom's unless the density has a maximum there."], "values": {"mean_charges_e": {"In": 0.91, "Ge": -0.51, "S": -1.04}, "charges_of_unlike_sites_e": {"In1": 0.98, "In2": 0.7, "In3": 0.98}, "mean_basin_volumes_Å3": {"In": 22.4, "Ge": 28.8, "S": 28.3}}, "structure": {"origin_choice": 2, "cell": {"a": 5.562, "b": 8.471, "c": 8.628}, "sites": [["In", "2a", 0.25, 0.25, 0.1874], ["In", "2b", 0.25, 0.75, 0.1285], ["In", "4e", 0.25, 0.0239, 0.6604], ["Ge", "2a", 0.25, 0.25, 0.8748], ["S", "2b", 0.25, 0.75, 0.7927], ["S", "4e", 0.25, -0.0035, 0.3605]], "relaxed_in": "r²SCAN+rVV10", "starting_structure": "a calculated one from the Alexandria database"}, "ground_state": {"method": "r²SCAN+rVV10", "program": "our DFT code", "energy_above_hull_meV_per_atom": 125, "magnetic_order": "none"}, "run_times": {"this_property": ["Our DFT code, r²SCAN+rVV10 single point with Bader charges (16 atoms, 224 k-points): 19 s on 16 vCPUs (AMD EPYC)."]}}